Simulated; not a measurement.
{"formula": "Tl2Sr3I8", "space_group": "C2/m", "property": "effective masses", "method": {"name": "r²SCAN+rVV10 without spin–orbit coupling or phonons, as the bare bands' conductivity masses, averaged over each edge's carriers at 300 K", "program": "The DFT code and BoltzTraP2 26.3.1", "known_error": "Without spin–orbit coupling, masses in compounds of Tl, Pb, Bi, Po or At can be far off, and in our tests on two lead chalcogenides were about four times the measured ones or more."}, "notes": ["A carrier's mass is the harmonic mean over directions.", "The distance to the next band is the least at one k-point, among the states within 0.1 eV of the edge.", "Spin–orbit coupling on its heavy atoms can change the masses markedly.", "Coordinates of k are in the reciprocal axes of the conventional cell.", "The remaining notes are on the crystal's structure and ground state.", "Without spin–orbit coupling, the gap in r²SCAN+rVV10 of a halide of Tl or Pb is typically about 10% too narrow.", "With spin–orbit coupling a gap in r²SCAN+rVV10 is usually too narrow, so it needn't be nearer the real one than the gap without."], "structure": {"cell": {"a": 17.141, "b": 9.405, "c": 8.138, "beta": 108.31}, "sites": [["Tl", "4i", 0.2606, 0, 0.8394], ["Sr", "2a", 0, 0, 0], ["Sr", "4h", 0, 0.2598, 0.5], ["I", "4i", 0.112, 0, 0.4103], ["I", "4i", 0.379, 0, 0.5659], ["I", "8j", 0.1146, 0.2414, 0.9053]], "relaxed_in": "r²SCAN+rVV10", "starting_structure": "a calculated one from the Alexandria database"}, "values": {"electron_mass_mₑ": 0.67, "electron_masses_by_direction_mₑ": {"at 24° from [101]": 0.42, "along b": 0.59, "at 17° from [10−1]": 2.3}, "electron_density_of_states_mass_mₑ": 0.74, "effective_density_of_conduction_states_at_300_K_per_cm3": 1.6e+19, "conduction_bottom_at": "zone-boundary point k = (1, 0, 0)", "distance_to_the_next_conduction_band_eV": 0.13, "hole_mass_mₑ": 2.9, "hole_masses_by_direction_mₑ": {"along [10−1]": 1.7, "along b": 4.0, "at 22° from the normal to the ab plane": 4.6}, "hole_density_of_states_mass_mₑ": 4.2, "effective_density_of_valence_states_at_300_K_per_cm3": 2.2e+20, "valence_top_at": "near k = (0.08, 0.56, 0)", "distance_to_the_next_valence_band_eV": 0.04}, "ground_state": {"method": "r²SCAN+rVV10", "program": "dft", "energy_above_hull_meV_per_atom": 56, "magnetic_order": "none"}, "run_times": {"this_property": ["r²SCAN+rVV10 single point with band energies, 6 runs (13 atoms, 24 k-points): from 12 s (bands at 14 k-points) to 46 s (bands at 320 k-points) on 16 vCPUs (Intel Xeon), summing to 3.0 min.", "r²SCAN+rVV10 single point with band energies (13 atoms, 24 k-points, bands at 1 k-point): 22 s on 4 vCPUs (Intel Xeon).", "BoltzTraP2, band interpolation and Boltzmann transport (13 atoms, 10 bands, 501 irreducible k-points): 13 s on 4 vCPUs (AMD EPYC).", "Together these used 50 vCPU-minutes."]}}